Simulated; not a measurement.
{"formula": "NpHIBr", "space_group": "R3m", "property": "magnetic ground state among collinear orders", "method": {"name": "r²SCAN+rVV10", "program": "dft", "known_error": "On compounds of Ce, Yb and the actinides in our tests, it told rightly whether a magnet has a net moment or is an antiferromagnet in 29 of 41, and gave moments to 30 of 43 that have no magnetic order."}, "notes": ["The moments are spins alone, and a site's is that within a sphere whose radius is about 0.4 of its atom's shortest bond.", "The values with spin–orbit coupling rest on a further run, with no atom moved and the spins started along c. All the others leave it out. A small change in an actinide's spin doesn't show that the coupling matters little.", "A partly filled 5f shell has several states in r²SCAN, and a calculation can end in one that is up to 0.1 eV per atom above the lowest, with another gap and another ranking of the magnetic orders.", "The moments on neptunium are the spins alone, without the orbital moment, which opposes the spin and is usually as large or larger. The real moments on neptunium, and their order, may be quite different, or they may vanish.", "r²SCAN puts the filled 5f levels of neptunium too high and the empty ones too low, so the real gap may be much wider than r²SCAN's, as it was by 1.5 to 2 eV in our tests of three dioxides.", "With spin–orbit coupling a gap in r²SCAN+rVV10 is usually too narrow, so it needn't be nearer the real one than the gap without.", "The nearest spins form triangles, whose three spins can't all be opposed. So a non-collinear order, which this search leaves out, may be lower."], "caution": "Some of these results are doubtful; see the notes after them.", "structure": {"cell": {"a": 4.031, "c": 22.191}, "sites": [["Np", "3a", 0, 0, 0], ["H", "3a", 0, 0, 0.336], ["I", "3a", 0, 0, 0.7654], ["Br", "3a", 0, 0, 0.5805]], "relaxed_in": "r²SCAN+rVV10", "starting_structure": "a calculated one from the Alexandria database"}, "values": {"magnetic_order": "antiferromagnetic", "kind_of_order_is_decided_in_this_method": true, "net_moment_μB_per_formula_unit": 0.0, "site_moments_μB": {"Np": [3.38, -3.38]}, "with_spin_orbit": {"sizes_of_spin_moments_μB": {"Np": 3.24}}, "without_it_on_the_same_k_points": {"sizes_of_spin_moments_μB": {"Np": 3.38}}, "list_of_orders": [{"order": "the ground state's order (spins opposed in 2/3 of the Np–Np pairs at 4.03 Å, 1/3 at 6.98 Å and 1/3 at 7.75 Å)", "energy_meV_per_magnetic_atom": -0.3}, {"order": "spins opposed in 2/3 of the Np–Np pairs at 4.03 Å, 1/3 at 6.98 Å and half at 7.75 Å", "energy_meV_per_magnetic_atom": -0.2}, {"order": "spins opposed in 2/3 of the Np–Np pairs at 4.03 Å, 1/3 at 6.98 Å and 2/3 at 7.75 Å", "energy_meV_per_magnetic_atom": -0.2}, {"order": "spins opposed in 2/3 of the Np–Np pairs at 4.03 Å, 2/3 at 6.98 Å and 2/3 at 7.75 Å", "energy_meV_per_magnetic_atom": -0.1}, {"order": "parallel spins", "energy_meV_per_magnetic_atom": 0}]}, "ground_state": {"method": "r²SCAN+rVV10", "program": "dft", "energy_above_hull_meV_per_atom": 0}, "notes_on_the_results": {"notes": ["By their coarse meshes of k-points, the list's energies can be several meV off.", "The lowest orders that were compared lie within 1 meV per magnetic atom of each other, so in this method the crystal would order only below about 10 K, if at all, unless other pairs of spins couple more strongly.", "Spins are opposed in 2/3 of the Np–Np pairs at 4.03 Å. The spins form (110) layers 2.0 Å apart, two up and two down.", "This is the lowest state found from eight collinear starts. The list's distances and energies, per Np, are from rougher runs with fewer k-points, on the structure relaxed from parallel spins. With the two compared states relaxed and with the full k-points, this state lies 0.6 meV per Np below parallel spins. The list leaves out further states, from −0.1 up."]}}